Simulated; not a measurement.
{"material": "WC on InGaP₂(110)", "family": "semiconductors under one contact", "design": {"semiconductor": "InGaP2", "face": "(110)", "contact": "WC"}, "name": "WC on InGaP₂(110)", "semiconductor": "InGaP2", "semiconductor_face": "(110)", "contact": "WC", "contact_structure": "WC type", "contact_space_group": "P-6m2", "spin": "none, so any magnetic order is left out", "terminating_element": null, "segregated_element": null, "method": "Periodic cells of alternating semiconductor and contact, each with two interfaces and its own orientation of the contact, which takes the strain. The learned potential PET-MAD chose each cell's endings and arrangement. Our DFT code then relaxed all but the semiconductor's middle in r²SCAN (PAW, 480 eV). A barrier joins r²SCAN's Fermi level to the bulk's HSE06 band edges through the electrostatic potential in that middle, with spin–orbit coupling in the valence edge. It and the interface energy are means of the cell's two interfaces. The interface energy is against the bulk semiconductor and the strained contact, whose strain energy is the learned potential's, at the chemical potentials given, which are in the middle of any range that is left free, and against the pure element for any added atoms. That with no reservoir has each cell at the potentials that favour it least, of those that the two crystals allow with the difference between the two mixed elements held as given. A relaxation has settled once its forces are under 0.12 eV/Å and the next step promises under 0.03 eV, or once they are under 0.35 eV/Å and two steps have gained under 0.03 eV.", "check_against_measurements": {"summary": "The calculated electron barriers were compared with 84 published values, for cleanly laid metals and a few silicides on 16 semiconductors, and their difference between two semiconductors under one contact was 0.42 eV off (root mean square), or 0.38 eV without two partly finished cases. Diamond, SiC, GaN and ZnO were then set aside, as their barriers had been 0.6 to 1.2 eV off in separate checks of changing the contact, and on the other eleven it was 0.30 eV off, against 0.58 eV for predicting none, with barriers that were 0.16 eV too low on average, and nearly 0.4 eV on ZnS, ZnTe and CdTe. The difference between two contacts on one III–V crystal was worse than predicting none, and so was that between two nitrides or other such compounds on Si or Ge. On Ge, counting a later comparison, six of the seven contacts that were calculated under 0.35 eV measure 0.49 to 0.60. The ordered alloys, InAs, GaSb, AlSb, AlP, BP, BAs, BeTe, CdSe, the polar faces of CdS, compound contacts on any of these but Si and Ge, hole barriers, interface energies and the effect of changing the face are unchecked.", "properties": {"electron barrier": {"bar": "missed, with an error in a change of 0.42 eV, against a bar of 0.40 and 1.50 for predicting no change, once two partly finished cases are counted", "least_change_taken_as_resolved": "0.45 eV"}}, "failed": {"a barrier's change between two contacts on one III–V crystal": "an error in a change of 0.22 eV, against a bar of 0.40 and 0.17 for predicting no change", "a barrier's change between two nitrides or other such compounds on Si or Ge": "an error in a change of 0.36 eV, against a bar of 0.40 and 0.26 for predicting no change"}}, "notes": ["every interface is clean and at 0 K; the search lets the outer 3 to 4 Å of each crystal mix, which for a reactive metal can take up most or all of the contact, as that may be only 11 Å thick", "the search is short and can miss the lowest arrangement, and the barriers have no image lowering or band bending", "the k-mesh is shifted to leave out the zone's centre, so states at a band's very edge aren't sampled; a negative barrier means that the Fermi level lies in the band, and its size is rough", "VASP supplied the band edges' small steps from the k-mesh to the true extrema, and the spin–orbit shift", "the two mixed elements' chemical potentials differ as the energies of formation of InP and GaP do, or as nearly as the contact allows", "InGaP₂ is an ordered crystal, which stands for the alloy with equal parts"], "caution": "Some of these results are doubtful; see the notes after them.", "electron_barrier_eV": 0.73, "hole_barrier_eV": 1.0, "hse06_band_gap_eV": 1.73, "interface_energy_J_per_m2": 2.37, "interface_energy_with_no_reservoir_J_per_m2": 2.57, "values_are": "means over the cells", "cells_without_a_result": 0, "barrier_standard_error_eV": 0.12, "barrier_standard_error_is": "from the difference between a cell's two interfaces", "chemical_potentials_against_the_elements_eV": {"In": -0.35, "Ga": -0.64, "P": -0.35, "W": -0.23, "C": -0.23}, "cells": [{"contact_face": "(10-10)", "contact_strains_percent": [3.1, 0.7], "area_angstrom2": 68.6, "formula": "C43Ga24In21P45W48", "electron_barrier_eV": 0.57, "hole_barrier_eV": 1.16, "interface_energy_J_per_m2": 2.14, "rough_electron_barriers_at_the_semiconductors_upper_and_lower_faces_from_the_field_in_its_middle_eV": [0.75, 0.4], "k_mesh": [6, 2, 1], "largest_force_eV_per_angstrom": 0.106, "relaxation_settled": true, "thickest_mixed_layer_angstrom": 0.0, "contact_atoms": 91, "contact_atoms_over_3.6_angstrom_from_the_semiconductors": 61, "structure_from_the_learned_potential": {"lattice_angstrom": [[0.0, 5.714, 0.0], [-12.006, 0.0, 0.0], [-4.155, -0.216, 44.472]], "species": ["C", "C", "C", "C", "C", "C", "C", "C", "W", "W", "W", "W", "W", "W", "W", "W", "C", "C", "C", "P", "P", "P", "Ga", "Ga", "Ga", "In", "In", "In", "P", "P", "P", "P", "P", "P", "Ga", "Ga", "Ga", "In", "In", "In", "P", "P", "P", "Ga", "P", "Ga", "P", "Ga", "P", "P", "In", "P", "In", "P", "In", "Ga", "P", "Ga", "P", "Ga", "P", "P", "In", "P", "In", "P", "In", "Ga", "P", "Ga", "P", "Ga", "P", "P", "In", "P", "In", "P", "In", "Ga", "P", "Ga", "P", "Ga", "P", "P", "P", "P", "In", "In", "In", "Ga", "P", "P", "Ga", "Ga", "P", "P", "In", "In", "P", "P", "In", "P", "P", "Ga", "Ga", "Ga", "P", "W", "W", "W", "W", "W", "W", "W", "W", "C", "C", "C", "C", "C", "C", "C", "C", "W", "W", "W", "W", "W", "W", "W", "W", "C", "C", "C", "C", "C", "C", "C", "C", "W", "W", "W", "W", "W", "W", "W", "W", "C", "C", "C", "C", "C", "C", "C", "C", "W", "W", "W", "W", "W", "W", "W", "W", "C", "C", "C", "C", "C", "C", "C", "C", "W", "W", "W", "W", "W", "W", "W", "W"], "cartesian_positions_angstrom": [[-1.856, 2.226, -17.574], [-7.861, 5.092, -17.587], [-10.841, 2.232, -17.59], [-10.842, 5.093, -17.58], [-4.875, 5.087, -17.533], [-7.86, 2.232, -17.55], [-1.833, 5.084, -17.523], [-4.852, 2.228, -17.512], [-10.872, 3.668, -15.935], [-1.747, 3.617, -15.913], [-1.727, 0.811, -15.898], [-10.87, 0.794, -15.914], [-7.885, 3.683, -15.897], [-7.883, 0.79, -15.891], [-4.888, 3.695, -15.864], [-4.9, 0.758, -15.85], [-0.313, 2.269, -15.294], [-9.344, 5.077, -15.224], [-6.434, 5.074, -15.201], [-3.288, 2.195, -14.584], [-6.355, 2.235, -14.56], [-9.437, 2.23, -14.567], [-3.311, 5.113, -14.169], [-0.318, 5.174, -14.081], [-7.906, 5.26, -13.647], [-2.151, 2.72, -12.121], [-9.974, 2.771, -12.074], [-5.954, 2.861, -12.056], [-0.049, 4.219, -11.956], [-3.969, 4.459, -11.945], [-7.995, 4.295, -11.621], [-1.975, 1.253, -10.069], [-10.027, 1.253, -10.05], [-5.96, 1.318, -10.034], [-0.009, 5.619, -10.014], [-3.974, 5.712, -9.951], [-7.979, 5.778, -9.83], [-1.989, 2.826, -8.032], [-10.021, 2.835, -8.023], [-5.984, 2.86, -8.0], [-0.001, 4.389, -8.001], [-3.984, 4.392, -7.996], [-8.004, 4.382, -7.949], [-8.004, 0.0, -6.003], [-10.005, 1.308, -6.003], [-4.002, 0.0, -6.003], [-6.003, 1.308, -6.003], [0.0, 0.0, -6.003], [-2.001, 1.308, -6.003], [-8.004, 4.406, -4.002], [-10.005, 2.857, -4.002], [-4.002, 4.406, -4.002], [-6.003, 2.857, -4.002], [0.0, 4.406, -4.002], [-2.001, 2.857, -4.002], [-8.004, 0.0, -2.001], [-10.005, 1.308, -2.001], [-4.002, 0.0, -2.001], [-6.003, 1.308, -2.001], [0.0, 0.0, -2.001], [-2.001, 1.308, -2.001], [-8.004, 4.406, 0.0], [-10.005, 2.857, 0.0], [-4.002, 4.406, 0.0], [-6.003, 2.857, 0.0], [0.0, 4.406, 0.0], [-2.001, 2.857, 0.0], [-8.004, 0.0, 2.001], [-10.005, 1.308, 2.001], [-4.002, 0.0, 2.001], [-6.003, 1.308, 2.001], [0.0, 0.0, 2.001], [-2.001, 1.308, 2.001], [-8.004, 4.406, 4.002], [-10.005, 2.857, 4.002], [-4.002, 4.406, 4.002], [-6.003, 2.857, 4.002], [0.0, 4.406, 4.002], [-2.001, 2.857, 4.002], [-8.004, 0.0, 6.003], [-10.005, 1.308, 6.003], [-4.002, 0.0, 6.003], [-6.003, 1.308, 6.003], [0.0, 0.0, 6.003], [-2.001, 1.308, 6.003], [-0.004, 4.39, 7.974], [-7.974, 4.408, 8.017], [-4.04, 4.409, 8.017], [-2.032, 2.883, 7.97], [-9.982, 2.882, 7.97], [-6.007, 2.807, 8.052], [-0.01, 5.752, 9.919], [-9.999, 1.276, 9.928], [-2.024, 1.277, 9.929], [-4.015, 5.699, 10.031], [-8.01, 5.698, 10.031], [-6.012, 1.315, 10.138], [-0.009, 4.442, 11.852], [-10.045, 2.856, 11.847], [-1.983, 2.859, 11.846], [-3.947, 4.404, 12.041], [-8.082, 4.405, 12.043], [-6.015, 2.904, 12.16], [-1.131, 1.999, 14.098], [-10.898, 2.002, 14.101], [-12.012, 4.863, 14.196], [-3.316, 4.928, 14.302], [-8.714, 4.925, 14.309], [-6.011, 2.013, 14.555], [-10.497, 0.56, 16.047], [-1.524, 0.558, 16.046], [-1.517, 3.473, 16.058], [-10.5, 3.474, 16.059], [-4.562, 3.435, 16.143], [-7.456, 3.433, 16.145], [-4.559, 0.615, 16.147], [-7.46, 0.615, 16.149], [-3.037, 2.022, 16.863], [-8.979, 2.022, 16.866], [-12.011, 2.015, 16.864], [-6.008, 4.878, 16.927], [-12.011, 4.874, 16.906], [-8.996, 4.877, 16.923], [-3.021, 4.876, 16.922], [-6.009, 2.025, 17.069], [-12.008, 3.442, 18.545], [-12.008, 0.595, 18.545], [-9.006, 0.598, 18.566], [-3.006, 0.598, 18.563], [-3.007, 3.442, 18.566], [-9.005, 3.443, 18.569], [-6.007, 0.582, 18.621], [-6.007, 3.464, 18.624], [-7.515, 2.018, 19.439], [-4.498, 2.018, 19.436], [-1.502, 2.017, 19.388], [-10.508, 2.017, 19.391], [-7.517, 4.877, 19.43], [-4.497, 4.877, 19.427], [-1.503, 4.874, 19.391], [-10.508, 4.875, 19.395], [-10.507, 0.591, 21.077], [-7.511, 0.591, 21.104], [-4.502, 0.591, 21.098], [-1.499, 0.591, 21.071], [-10.507, 3.447, 21.077], [-7.512, 3.448, 21.103], [-4.501, 3.448, 21.098], [-1.499, 3.447, 21.071], [-9.012, 2.017, 21.926], [-6.008, 2.017, 21.934], [-2.998, 2.017, 21.912], [-12.006, 2.017, 21.905], [-9.012, 4.874, 21.926], [-6.008, 4.874, 21.933], [-2.998, 4.874, 21.912], [-12.006, 4.874, 21.906], [-12.004, 0.59, 23.583], [-9.007, 0.589, 23.603], [-6.01, 0.589, 23.602], [-2.999, 0.59, 23.581], [-12.004, 3.447, 23.584], [-9.007, 3.446, 23.604], [-6.01, 3.446, 23.602], [-2.999, 3.447, 23.58], [-10.506, 2.016, 24.426], [-7.513, 2.014, 24.44], [-4.504, 2.016, 24.415], [-1.495, 2.017, 24.403], [-10.505, 4.873, 24.428], [-7.509, 4.873, 24.442], [-4.505, 4.873, 24.413], [-1.5, 4.875, 24.407], [-1.501, 0.594, 26.084], [-10.504, 0.595, 26.111], [-7.508, 0.584, 26.139], [-4.503, 0.585, 26.087], [-1.5, 3.444, 26.08], [-10.503, 3.439, 26.109], [-7.508, 3.442, 26.134], [-4.505, 3.446, 26.083]]}, "structure_relaxed_in_r2scan": {"lattice_angstrom": [[0.0, 5.714, 0.0], [-12.006, 0.0, 0.0], [-4.187, -0.241, 44.434]], "species": ["C", "C", "C", "C", "C", "C", "C", "C", "W", "W", "W", "W", "W", "W", "W", "W", "C", "C", "C", "P", "P", "P", "Ga", "Ga", "Ga", "In", "In", "In", "P", "P", "P", "P", "P", "P", "Ga", "Ga", "Ga", "In", "In", "In", "P", "P", "P", "Ga", "P", "Ga", "P", "Ga", "P", "P", "In", "P", "In", "P", "In", "Ga", "P", "Ga", "P", "Ga", "P", "P", "In", "P", "In", "P", "In", "Ga", "P", "Ga", "P", "Ga", "P", "P", "In", "P", "In", "P", "In", "Ga", "P", "Ga", "P", "Ga", "P", "P", "P", "P", "In", "In", "In", "Ga", "P", "P", "Ga", "Ga", "P", "P", "In", "In", "P", "P", "In", "P", "P", "Ga", "Ga", "Ga", "P", "W", "W", "W", "W", "W", "W", "W", "W", "C", "C", "C", "C", "C", "C", "C", "C", "W", "W", "W", "W", "W", "W", "W", "W", "C", "C", "C", "C", "C", "C", "C", "C", "W", "W", "W", "W", "W", "W", "W", "W", "C", "C", "C", "C", "C", "C", "C", "C", "W", "W", "W", "W", "W", "W", "W", "W", "C", "C", "C", "C", "C", "C", "C", "C", "W", "W", "W", "W", "W", "W", "W", "W"], "cartesian_positions_angstrom": [[-1.818, 2.231, -17.547], [-7.834, 5.128, -17.582], [-10.799, 2.286, -17.593], [-10.818, 5.161, -17.58], [-4.838, 5.108, -17.524], [-7.816, 2.274, -17.522], [-1.799, 5.086, -17.504], [-4.817, 2.238, -17.489], [-10.85, 3.771, -15.959], [-1.748, 3.624, -15.892], [-1.555, 0.755, -15.869], [-10.822, 0.907, -15.944], [-7.87, 3.736, -15.884], [-7.873, 0.819, -15.877], [-4.87, 3.714, -15.884], [-4.895, 0.759, -15.853], [-0.267, 2.379, -15.334], [-9.406, 5.146, -15.192], [-6.399, 5.096, -15.222], [-3.207, 2.112, -14.551], [-6.341, 2.264, -14.563], [-9.392, 2.301, -14.572], [-3.306, 5.139, -14.157], [-0.453, 5.175, -13.953], [-7.982, 5.316, -13.662], [-2.237, 2.676, -12.116], [-9.962, 2.757, -12.102], [-5.985, 2.861, -12.096], [-0.084, 4.138, -11.923], [-4.004, 4.488, -11.969], [-8.013, 4.323, -11.662], [-1.993, 1.23, -10.054], [-10.042, 1.243, -10.063], [-5.977, 1.326, -10.044], [-0.018, 5.593, -10.02], [-3.997, 5.696, -9.952], [-7.992, 5.773, -9.848], [-1.999, 2.82, -8.047], [-10.032, 2.825, -8.045], [-5.996, 2.855, -8.015], [-0.01, 4.382, -7.986], [-3.994, 4.386, -7.983], [-8.015, 4.381, -7.948], [-8.004, 0.0, -6.003], [-10.005, 1.308, -6.003], [-4.002, 0.0, -6.003], [-6.003, 1.308, -6.003], [0.0, 0.0, -6.003], [-2.001, 1.308, -6.003], [-8.004, 4.406, -4.002], [-10.005, 2.857, -4.002], [-4.002, 4.406, -4.002], [-6.003, 2.857, -4.002], [0.0, 4.406, -4.002], [-2.001, 2.857, -4.002], [-8.004, 0.0, -2.001], [-10.005, 1.308, -2.001], [-4.002, 0.0, -2.001], [-6.003, 1.308, -2.001], [0.0, 0.0, -2.001], [-2.001, 1.308, -2.001], [-8.004, 4.406, 0.0], [-10.005, 2.857, 0.0], [-4.002, 4.406, 0.0], [-6.003, 2.857, 0.0], [0.0, 4.406, 0.0], [-2.001, 2.857, 0.0], [-8.004, 0.0, 2.001], [-10.005, 1.308, 2.001], [-4.002, 0.0, 2.001], [-6.003, 1.308, 2.001], [0.0, 0.0, 2.001], [-2.001, 1.308, 2.001], [-8.004, 4.406, 4.002], [-10.005, 2.857, 4.002], [-4.002, 4.406, 4.002], [-6.003, 2.857, 4.002], [0.0, 4.406, 4.002], [-2.001, 2.857, 4.002], [-8.004, 0.0, 6.003], [-10.005, 1.308, 6.003], [-4.002, 0.0, 6.003], [-6.003, 1.308, 6.003], [0.0, 0.0, 6.003], [-2.001, 1.308, 6.003], [-0.001, 4.391, 7.974], [-7.972, 4.414, 8.014], [-4.036, 4.414, 8.014], [-2.031, 2.882, 7.984], [-9.977, 2.882, 7.983], [-6.004, 2.81, 8.064], [-0.002, 5.764, 9.913], [-9.992, 1.28, 9.937], [-2.018, 1.28, 9.937], [-4.011, 5.694, 10.044], [-7.998, 5.694, 10.043], [-6.005, 1.314, 10.139], [-0.002, 4.48, 11.868], [-10.046, 2.877, 11.846], [-1.964, 2.877, 11.846], [-3.944, 4.401, 12.05], [-8.066, 4.401, 12.049], [-6.005, 2.875, 12.194], [-1.123, 1.982, 14.087], [-10.888, 1.982, 14.086], [-12.008, 4.932, 14.209], [-3.295, 4.916, 14.316], [-8.716, 4.916, 14.315], [-6.006, 2.031, 14.611], [-10.501, 0.549, 16.077], [-1.508, 0.549, 16.078], [-1.508, 3.479, 16.076], [-10.501, 3.479, 16.075], [-4.53, 3.445, 16.149], [-7.482, 3.445, 16.148], [-4.53, 0.606, 16.144], [-7.482, 0.606, 16.144], [-3.02, 2.022, 16.858], [-8.991, 2.022, 16.859], [-12.008, 2.024, 16.865], [-6.006, 4.882, 16.904], [-12.008, 4.872, 16.914], [-9.014, 4.879, 16.906], [-2.997, 4.879, 16.906], [-6.007, 2.021, 17.01], [-12.007, 3.443, 18.562], [-12.007, 0.594, 18.563], [-9.009, 0.593, 18.573], [-3.002, 0.593, 18.572], [-3.003, 3.447, 18.572], [-9.008, 3.446, 18.573], [-6.007, 0.591, 18.614], [-6.007, 3.451, 18.616], [-7.506, 2.02, 19.423], [-4.509, 2.021, 19.42], [-1.506, 2.02, 19.384], [-10.502, 2.019, 19.388], [-7.52, 4.876, 19.418], [-4.494, 4.877, 19.416], [-1.5, 4.876, 19.393], [-10.508, 4.876, 19.396], [-10.506, 0.591, 21.071], [-7.514, 0.591, 21.089], [-4.503, 0.592, 21.084], [-1.499, 0.592, 21.064], [-10.506, 3.448, 21.071], [-7.514, 3.447, 21.09], [-4.503, 3.448, 21.084], [-1.499, 3.449, 21.065], [-9.011, 2.018, 21.91], [-6.01, 2.018, 21.91], [-2.997, 2.022, 21.892], [-12.004, 2.021, 21.89], [-9.012, 4.875, 21.911], [-6.011, 4.875, 21.91], [-2.998, 4.879, 21.895], [-12.004, 4.878, 21.892], [-12.002, 0.594, 23.567], [-9.008, 0.588, 23.59], [-6.011, 0.587, 23.581], [-2.999, 0.596, 23.562], [-12.002, 3.451, 23.566], [-9.009, 3.445, 23.59], [-6.012, 3.445, 23.579], [-3.0, 3.453, 23.563], [-10.506, 2.019, 24.403], [-7.51, 2.008, 24.423], [-4.503, 2.022, 24.383], [-1.494, 2.028, 24.376], [-10.511, 4.875, 24.406], [-7.509, 4.869, 24.43], [-4.508, 4.876, 24.382], [-1.5, 4.885, 24.383], [-1.495, 0.607, 26.04], [-10.513, 0.593, 26.076], [-7.508, 0.578, 26.104], [-4.508, 0.594, 26.037], [-1.492, 3.461, 26.04], [-10.514, 3.442, 26.075], [-7.506, 3.426, 26.1], [-4.5, 3.453, 26.039]]}}, {"contact_face": "(10-12)", "contact_strains_percent": [3.1, -1.3], "area_angstrom2": 68.6, "formula": "C36Ga18In19P40W42", "electron_barrier_eV": 0.87, "hole_barrier_eV": 0.86, "interface_energy_J_per_m2": 2.4, "rough_electron_barriers_at_the_semiconductors_upper_and_lower_faces_from_the_field_in_its_middle_eV": [0.82, 0.93], "depth_of_the_deepest_atom_whose_bonding_differs_from_the_bulks_angstrom": 3.7, "k_mesh": [6, 2, 1], "largest_force_eV_per_angstrom": 0.06, "relaxation_settled": true, "thickest_mixed_layer_angstrom": 0.1, "contact_atoms": 78, "contact_atoms_over_3.6_angstrom_from_the_semiconductors": 47, "structure_from_the_learned_potential": {"lattice_angstrom": [[0.0, 5.714, 0.0], [-12.006, 0.0, 0.0], [4.664, -2.014, 37.906]], "species": ["W", "W", "W", "W", "C", "C", "C", "C", "W", "W", "W", "W", "C", "C", "C", "C", "W", "W", "W", "W", "P", "In", "In", "In", "P", "P", "P", "P", "P", "P", "Ga", "Ga", "Ga", "In", "In", "In", "P", "P", "P", "Ga", "P", "Ga", "P", "Ga", "P", "P", "In", "P", "In", "P", "In", "Ga", "P", "Ga", "P", "Ga", "P", "P", "In", "P", "In", "P", "In", "Ga", "P", "Ga", "P", "Ga", "P", "P", "In", "P", "In", "P", "In", "Ga", "P", "Ga", "P", "Ga", "P", "P", "P", "In", "P", "In", "In", "Ga", "P", "Ga", "P", "Ga", "In", "P", "P", "W", "P", "P", "W", "W", "W", "W", "W", "C", "C", "C", "C", "W", "W", "W", "W", "C", "C", "C", "C", "W", "W", "W", "W", "C", "C", "C", "C", "W", "W", "W", "W", "C", "C", "C", "C", "W", "W", "W", "W", "C", "C", "C", "C", "W", "W", "W", "W", "C", "C", "C", "C", "W", "W", "W", "W", "C", "C", "C", "C"], "cartesian_positions_angstrom": [[-3.681, 3.633, -16.276], [-0.666, 3.631, -16.266], [-6.686, 3.632, -16.239], [-9.676, 3.632, -16.222], [-0.653, 5.799, -15.877], [-3.696, 5.791, -15.87], [-6.687, 5.78, -15.816], [-9.673, 5.788, -15.79], [-2.165, 1.487, -15.025], [-5.182, 1.473, -14.997], [-11.195, 1.453, -14.986], [-8.161, 1.442, -14.955], [-5.188, 3.607, -14.707], [-11.194, 3.586, -14.678], [-2.14, 3.624, -14.695], [-8.176, 3.59, -14.65], [-0.743, 5.004, -13.883], [-3.606, 4.958, -13.864], [-6.633, 4.926, -13.754], [-9.746, 4.914, -13.734], [-3.667, 1.494, -13.08], [-9.692, 2.118, -12.442], [-6.399, 2.192, -12.402], [-0.988, 2.115, -12.41], [-4.845, 4.458, -11.929], [-8.168, 4.474, -11.901], [-11.548, 4.439, -11.894], [-1.933, 1.218, -10.135], [-6.095, 1.336, -10.011], [-9.984, 1.306, -10.006], [-4.112, 5.73, -10.03], [-11.93, 5.66, -9.856], [-8.033, 5.68, -9.843], [-2.008, 2.788, -8.102], [-5.978, 2.884, -8.017], [-9.996, 2.849, -8.011], [-3.969, 4.421, -8.026], [-0.008, 4.345, -7.934], [-8.003, 4.373, -7.918], [-8.004, 0.0, -6.003], [-10.005, 1.308, -6.003], [-4.002, 0.0, -6.003], [-6.003, 1.308, -6.003], [0.0, 0.0, -6.003], [-2.001, 1.308, -6.003], [-8.004, 4.406, -4.002], [-10.005, 2.857, -4.002], [-4.002, 4.406, -4.002], [-6.003, 2.857, -4.002], [0.0, 4.406, -4.002], [-2.001, 2.857, -4.002], [-8.004, 0.0, -2.001], [-10.005, 1.308, -2.001], [-4.002, 0.0, -2.001], [-6.003, 1.308, -2.001], [0.0, 0.0, -2.001], [-2.001, 1.308, -2.001], [-8.004, 4.406, 0.0], [-10.005, 2.857, 0.0], [-4.002, 4.406, 0.0], [-6.003, 2.857, 0.0], [0.0, 4.406, 0.0], [-2.001, 2.857, 0.0], [-8.004, 0.0, 2.001], [-10.005, 1.308, 2.001], [-4.002, 0.0, 2.001], [-6.003, 1.308, 2.001], [0.0, 0.0, 2.001], [-2.001, 1.308, 2.001], [-8.004, 4.406, 4.002], [-10.005, 2.857, 4.002], [-4.002, 4.406, 4.002], [-6.003, 2.857, 4.002], [0.0, 4.406, 4.002], [-2.001, 2.857, 4.002], [-8.004, 0.0, 6.003], [-10.005, 1.308, 6.003], [-4.002, 0.0, 6.003], [-6.003, 1.308, 6.003], [0.0, 0.0, 6.003], [-2.001, 1.308, 6.003], [-8.05, 4.242, 7.774], [-3.893, 4.372, 8.019], [-5.944, 2.911, 7.927], [-0.045, 4.447, 8.114], [-10.112, 2.803, 8.037], [-1.926, 2.655, 8.265], [-8.149, 5.459, 9.677], [-6.335, 1.349, 9.843], [-4.355, 5.504, 10.007], [-9.829, 1.354, 10.094], [-11.666, 5.614, 10.255], [-1.96, 1.427, 10.934], [-8.005, 4.007, 11.692], [-5.072, 3.947, 11.76], [-7.954, 1.554, 11.785], [-10.972, 3.896, 11.798], [-2.001, 3.902, 11.849], [-5.061, 1.543, 11.878], [-0.523, 5.466, 12.957], [-3.511, 5.401, 12.978], [-9.498, 5.427, 13.011], [-6.516, 5.371, 13.086], [-6.516, 1.796, 13.448], [-9.445, 1.797, 13.439], [-3.565, 1.8, 13.478], [-0.522, 1.773, 13.48], [-11.026, 3.134, 14.13], [-2.005, 3.144, 14.172], [-8.024, 3.172, 14.198], [-5.01, 3.174, 14.216], [-11.041, 5.323, 14.606], [-2.001, 5.321, 14.618], [-8.044, 5.305, 14.676], [-4.989, 5.31, 14.685], [-9.515, 1.021, 15.461], [-3.517, 1.012, 15.474], [-0.516, 1.015, 15.461], [-6.516, 1.012, 15.502], [-9.513, 3.154, 15.866], [-6.517, 3.149, 15.889], [-3.52, 3.153, 15.888], [-0.511, 3.155, 15.872], [-5.011, 4.558, 16.72], [-8.021, 4.559, 16.707], [-11.022, 4.556, 16.672], [-2.014, 4.556, 16.69], [-2.017, 0.987, 17.12], [-5.014, 0.99, 17.134], [-8.016, 0.992, 17.121], [-11.016, 0.989, 17.105], [-6.513, 2.397, 17.955], [-9.52, 2.397, 17.932], [-0.516, 2.396, 17.933], [-3.514, 2.396, 17.954], [-3.51, 4.533, 18.364], [-6.513, 4.535, 18.364], [-9.522, 4.535, 18.337], [-0.515, 4.535, 18.337], [-8.017, 5.943, 19.176], [-11.022, 5.944, 19.162], [-2.017, 5.942, 19.182], [-5.011, 5.942, 19.196], [-5.009, 2.374, 19.612], [-8.014, 2.376, 19.583], [-11.022, 2.376, 19.573], [-2.017, 2.375, 19.596], [-9.52, 3.788, 20.401], [-0.519, 3.785, 20.415], [-3.515, 3.784, 20.446], [-6.508, 3.787, 20.429], [-6.508, 5.908, 20.838], [-9.524, 5.919, 20.796], [-0.514, 5.914, 20.811], [-3.515, 5.903, 20.855]]}, "structure_relaxed_in_r2scan": {"lattice_angstrom": [[0.0, 5.714, 0.0], [-12.006, 0.0, 0.0], [4.65, -1.991, 37.891]], "species": ["W", "W", "W", "W", "C", "C", "C", "C", "W", "W", "W", "W", "C", "C", "C", "C", "W", "W", "W", "W", "P", "In", "In", "In", "P", "P", "P", "P", "P", "P", "Ga", "Ga", "Ga", "In", "In", "In", "P", "P", "P", "Ga", "P", "Ga", "P", "Ga", "P", "P", "In", "P", "In", "P", "In", "Ga", "P", "Ga", "P", "Ga", "P", "P", "In", "P", "In", "P", "In", "Ga", "P", "Ga", "P", "Ga", "P", "P", "In", "P", "In", "P", "In", "Ga", "P", "Ga", "P", "Ga", "P", "P", "P", "In", "P", "In", "In", "Ga", "P", "Ga", "P", "Ga", "In", "P", "P", "W", "P", "P", "W", "W", "W", "W", "W", "C", "C", "C", "C", "W", "W", "W", "W", "C", "C", "C", "C", "W", "W", "W", "W", "C", "C", "C", "C", "W", "W", "W", "W", "C", "C", "C", "C", "W", "W", "W", "W", "C", "C", "C", "C", "W", "W", "W", "W", "C", "C", "C", "C", "W", "W", "W", "W", "C", "C", "C", "C"], "cartesian_positions_angstrom": [[-3.675, 3.633, -16.305], [-0.64, 3.629, -16.295], [-6.684, 3.631, -16.266], [-9.664, 3.624, -16.244], [-0.642, 5.809, -15.868], [-3.688, 5.809, -15.865], [-6.681, 5.79, -15.808], [-9.661, 5.812, -15.798], [-2.164, 1.494, -15.068], [-5.186, 1.465, -15.027], [-11.159, 1.46, -15.024], [-8.169, 1.456, -15.011], [-5.19, 3.621, -14.733], [-11.165, 3.588, -14.672], [-2.112, 3.643, -14.741], [-8.18, 3.598, -14.65], [-0.782, 4.997, -13.91], [-3.552, 4.922, -13.888], [-6.599, 4.9, -13.794], [-9.734, 4.924, -13.778], [-3.636, 1.417, -13.092], [-9.742, 2.217, -12.428], [-6.201, 2.222, -12.333], [-1.127, 2.151, -12.388], [-4.786, 4.444, -11.922], [-8.136, 4.461, -11.931], [-11.595, 4.376, -11.901], [-1.962, 1.197, -10.106], [-6.104, 1.322, -9.962], [-9.999, 1.305, -10.026], [-4.129, 5.695, -10.013], [-11.954, 5.634, -9.904], [-8.047, 5.671, -9.885], [-2.01, 2.79, -8.093], [-5.999, 2.896, -7.996], [-10.006, 2.842, -8.016], [-3.98, 4.408, -8.005], [-0.008, 4.349, -7.942], [-8.023, 4.382, -7.93], [-8.004, 0.0, -6.003], [-10.005, 1.308, -6.003], [-4.002, 0.0, -6.003], [-6.003, 1.308, -6.003], [0.0, 0.0, -6.003], [-2.001, 1.308, -6.003], [-8.004, 4.406, -4.002], [-10.005, 2.857, -4.002], [-4.002, 4.406, -4.002], [-6.003, 2.857, -4.002], [0.0, 4.406, -4.002], [-2.001, 2.857, -4.002], [-8.004, 0.0, -2.001], [-10.005, 1.308, -2.001], [-4.002, 0.0, -2.001], [-6.003, 1.308, -2.001], [0.0, 0.0, -2.001], [-2.001, 1.308, -2.001], [-8.004, 4.406, 0.0], [-10.005, 2.857, 0.0], [-4.002, 4.406, 0.0], [-6.003, 2.857, 0.0], [0.0, 4.406, 0.0], [-2.001, 2.857, 0.0], [-8.004, 0.0, 2.001], [-10.005, 1.308, 2.001], [-4.002, 0.0, 2.001], [-6.003, 1.308, 2.001], [0.0, 0.0, 2.001], [-2.001, 1.308, 2.001], [-8.004, 4.406, 4.002], [-10.005, 2.857, 4.002], [-4.002, 4.406, 4.002], [-6.003, 2.857, 4.002], [0.0, 4.406, 4.002], [-2.001, 2.857, 4.002], [-8.004, 0.0, 6.003], [-10.005, 1.308, 6.003], [-4.002, 0.0, 6.003], [-6.003, 1.308, 6.003], [0.0, 0.0, 6.003], [-2.001, 1.308, 6.003], [-8.037, 4.19, 7.753], [-3.89, 4.371, 8.039], [-5.916, 2.869, 7.966], [-0.05, 4.43, 8.098], [-10.118, 2.785, 8.049], [-1.937, 2.625, 8.266], [-8.151, 5.455, 9.616], [-6.288, 1.228, 9.852], [-4.207, 5.504, 10.071], [-9.823, 1.306, 10.098], [-11.716, 5.6, 10.206], [-1.925, 1.496, 10.951], [-7.994, 4.091, 11.718], [-5.098, 3.99, 11.79], [-7.972, 1.555, 11.811], [-10.952, 3.985, 11.819], [-1.984, 3.932, 11.89], [-5.064, 1.572, 11.928], [-0.522, 5.546, 12.942], [-3.502, 5.435, 12.974], [-9.493, 5.474, 13.051], [-6.502, 5.424, 13.13], [-6.512, 1.837, 13.44], [-9.44, 1.818, 13.456], [-3.558, 1.828, 13.496], [-0.57, 1.818, 13.507], [-11.032, 3.156, 14.155], [-2.02, 3.184, 14.205], [-8.024, 3.202, 14.212], [-5.011, 3.198, 14.235], [-11.043, 5.334, 14.612], [-1.991, 5.349, 14.614], [-8.049, 5.326, 14.677], [-4.985, 5.33, 14.685], [-9.509, 1.044, 15.476], [-3.523, 1.032, 15.475], [-0.523, 1.032, 15.462], [-6.516, 1.04, 15.512], [-9.52, 3.178, 15.865], [-6.521, 3.171, 15.886], [-3.521, 3.179, 15.891], [-0.513, 3.183, 15.862], [-5.012, 4.575, 16.713], [-8.025, 4.573, 16.704], [-11.029, 4.573, 16.666], [-2.013, 4.573, 16.682], [-2.019, 1.018, 17.114], [-5.013, 1.006, 17.126], [-8.02, 1.012, 17.113], [-11.026, 1.018, 17.104], [-6.516, 2.414, 17.945], [-9.524, 2.418, 17.924], [-0.519, 2.417, 17.92], [-3.515, 2.411, 17.941], [-3.513, 4.558, 18.358], [-6.52, 4.56, 18.357], [-9.528, 4.56, 18.331], [-0.516, 4.562, 18.333], [-8.018, 5.958, 19.154], [-11.028, 5.962, 19.143], [-2.019, 5.956, 19.156], [-5.016, 5.954, 19.173], [-5.014, 2.394, 19.594], [-8.015, 2.399, 19.567], [-11.03, 2.406, 19.565], [-2.022, 2.395, 19.581], [-9.526, 3.814, 20.379], [-0.526, 3.811, 20.392], [-3.519, 3.798, 20.418], [-6.509, 3.803, 20.407], [-6.514, 5.938, 20.812], [-9.531, 5.943, 20.774], [-0.518, 5.941, 20.796], [-3.518, 5.93, 20.833]]}}, {"contact_face": "(10-12)", "contact_strains_percent": [3.1, -1.3], "area_angstrom2": 68.6, "formula": "C36Ga21In20P43W40", "electron_barrier_eV": 0.75, "hole_barrier_eV": 0.99, "interface_energy_J_per_m2": 2.57, "rough_electron_barriers_at_the_semiconductors_upper_and_lower_faces_from_the_field_in_its_middle_eV": [1.05, 0.44], "depth_of_the_deepest_atom_whose_bonding_differs_from_the_bulks_angstrom": 3.9, "k_mesh": [6, 2, 1], "largest_force_eV_per_angstrom": 0.11, "relaxation_settled": true, "thickest_mixed_layer_angstrom": 0.0, "contact_atoms": 76, "contact_atoms_over_3.6_angstrom_from_the_semiconductors": 43, "structure_from_the_learned_potential": {"lattice_angstrom": [[0.0, 5.714, 0.0], [-12.006, 0.0, 0.0], [-0.834, -2.145, 39.294]], "species": ["W", "W", "W", "W", "C", "C", "C", "C", "W", "W", "W", "W", "C", "C", "C", "C", "W", "W", "W", "W", "P", "P", "P", "In", "P", "In", "P", "Ga", "Ga", "Ga", "In", "In", "In", "P", "P", "P", "Ga", "P", "Ga", "P", "Ga", "P", "P", "In", "P", "In", "P", "In", "Ga", "P", "Ga", "P", "Ga", "P", "P", "In", "P", "In", "P", "In", "Ga", "P", "Ga", "P", "Ga", "P", "P", "In", "P", "In", "P", "In", "Ga", "P", "Ga", "P", "Ga", "P", "P", "P", "P", "In", "In", "In", "Ga", "Ga", "Ga", "P", "P", "P", "P", "In", "P", "In", "P", "In", "Ga", "Ga", "Ga", "P", "P", "P", "P", "P", "W", "W", "W", "W", "C", "C", "C", "C", "W", "W", "W", "W", "C", "C", "C", "C", "W", "W", "W", "W", "C", "C", "C", "C", "W", "W", "W", "W", "C", "C", "C", "C", "W", "W", "W", "W", "C", "C", "C", "C", "W", "W", "W", "W", "C", "C", "C", "C", "W", "W", "W", "W", "C", "C", "C", "C"], "cartesian_positions_angstrom": [[-5.144, 1.056, -14.886], [-11.152, 1.048, -14.868], [-8.145, 1.057, -14.879], [-2.147, 1.036, -14.848], [-5.164, 4.614, -14.489], [-11.153, 4.615, -14.459], [-2.16, 4.614, -14.422], [-8.138, 4.635, -14.428], [-6.631, 3.224, -13.618], [-3.682, 3.196, -13.591], [-0.665, 3.188, -13.581], [-9.639, 3.223, -13.572], [-6.63, 1.085, -13.331], [-9.634, 1.066, -13.294], [-0.656, 1.054, -13.261], [-3.657, 1.071, -13.257], [-5.096, 5.428, -12.501], [-11.128, 5.464, -12.464], [-8.089, 5.508, -12.392], [-2.152, 5.457, -12.322], [-2.204, 3.168, -11.701], [-11.223, 3.226, -11.662], [-8.098, 3.152, -11.644], [-5.408, 2.758, -11.02], [-6.229, 0.224, -10.484], [-9.872, 1.33, -10.407], [-2.126, 1.498, -10.24], [-0.3, 5.559, -10.176], [-3.768, 5.382, -10.122], [-8.193, 4.888, -9.845], [-5.908, 2.771, -8.161], [-10.132, 2.726, -8.061], [-1.978, 2.855, -7.987], [-0.019, 4.459, -8.052], [-3.956, 4.429, -7.964], [-8.053, 4.127, -7.725], [-8.004, 0.0, -6.003], [-10.005, 1.308, -6.003], [-4.002, 0.0, -6.003], [-6.003, 1.308, -6.003], [0.0, 0.0, -6.003], [-2.001, 1.308, -6.003], [-8.004, 4.406, -4.002], [-10.005, 2.857, -4.002], [-4.002, 4.406, -4.002], [-6.003, 2.857, -4.002], [0.0, 4.406, -4.002], [-2.001, 2.857, -4.002], [-8.004, 0.0, -2.001], [-10.005, 1.308, -2.001], [-4.002, 0.0, -2.001], [-6.003, 1.308, -2.001], [0.0, 0.0, -2.001], [-2.001, 1.308, -2.001], [-8.004, 4.406, 0.0], [-10.005, 2.857, 0.0], [-4.002, 4.406, 0.0], [-6.003, 2.857, 0.0], [0.0, 4.406, 0.0], [-2.001, 2.857, 0.0], [-8.004, 0.0, 2.001], [-10.005, 1.308, 2.001], [-4.002, 0.0, 2.001], [-6.003, 1.308, 2.001], [0.0, 0.0, 2.001], [-2.001, 1.308, 2.001], [-8.004, 4.406, 4.002], [-10.005, 2.857, 4.002], [-4.002, 4.406, 4.002], [-6.003, 2.857, 4.002], [0.0, 4.406, 4.002], [-2.001, 2.857, 4.002], [-8.004, 0.0, 6.003], [-10.005, 1.308, 6.003], [-4.002, 0.0, 6.003], [-6.003, 1.308, 6.003], [0.0, 0.0, 6.003], [-2.001, 1.308, 6.003], [-12.01, 4.381, 7.971], [-7.994, 4.407, 7.996], [-4.019, 4.407, 7.998], [-2.014, 2.853, 8.005], [-10.0, 2.854, 8.007], [-6.006, 2.844, 8.017], [-7.989, 5.744, 9.959], [-0.009, 5.637, 9.973], [-4.033, 5.737, 9.968], [-1.997, 1.234, 9.985], [-10.026, 1.233, 9.987], [-6.009, 1.363, 10.091], [-0.012, 4.266, 11.901], [-2.104, 2.823, 11.908], [-8.076, 4.482, 11.94], [-9.944, 2.807, 11.927], [-3.951, 4.512, 11.972], [-6.001, 3.048, 12.041], [-8.983, 4.949, 14.211], [-11.978, 4.856, 14.276], [-2.973, 4.863, 14.293], [-5.985, 2.163, 14.496], [-2.931, 2.301, 14.515], [-9.03, 2.332, 14.533], [-11.98, 2.328, 14.621], [-5.996, 4.702, 15.013], [-10.48, 0.777, 15.749], [-1.476, 0.782, 15.752], [-4.47, 0.849, 15.764], [-7.5, 0.847, 15.762], [-4.516, 4.462, 16.268], [-7.451, 4.462, 16.274], [-1.48, 4.433, 16.322], [-10.486, 4.433, 16.32], [-2.974, 3.074, 16.922], [-8.99, 3.078, 16.923], [-5.982, 3.041, 16.949], [-11.984, 3.07, 16.964], [-2.971, 0.919, 17.396], [-11.987, 0.907, 17.399], [-8.998, 0.921, 17.395], [-5.983, 0.912, 17.424], [-1.482, 5.219, 18.258], [-10.486, 5.22, 18.256], [-4.485, 5.225, 18.254], [-7.478, 5.227, 18.254], [-4.488, 3.078, 18.641], [-7.477, 3.078, 18.641], [-1.486, 3.07, 18.662], [-10.486, 3.071, 18.66], [-5.981, 1.676, 19.473], [-2.98, 1.677, 19.466], [-11.987, 1.674, 19.472], [-8.985, 1.68, 19.462], [-8.985, 5.247, 19.894], [-5.982, 5.244, 19.893], [-2.983, 5.244, 19.898], [-11.988, 5.24, 19.9], [-4.479, 3.838, 20.713], [-1.482, 3.834, 20.72], [-10.484, 3.837, 20.716], [-7.483, 3.84, 20.709], [-7.485, 1.703, 21.117], [-4.478, 1.7, 21.124], [-1.483, 1.695, 21.128], [-10.487, 1.698, 21.124], [-2.98, 0.287, 21.957], [-11.987, 0.289, 21.957], [-8.986, 0.295, 21.948], [-5.979, 0.294, 21.946], [-5.981, 3.861, 22.354], [-2.981, 3.854, 22.377], [-11.987, 3.855, 22.368], [-8.987, 3.861, 22.362], [-1.482, 2.446, 23.204], [-10.485, 2.454, 23.198], [-7.484, 2.456, 23.185], [-4.48, 2.446, 23.197], [-4.474, 0.318, 23.597], [-1.486, 0.312, 23.6], [-10.487, 0.326, 23.598], [-7.487, 0.328, 23.584]]}, "structure_relaxed_in_r2scan": {"lattice_angstrom": [[0.0, 5.714, 0.0], [-12.006, 0.0, 0.0], [-0.833, -2.062, 39.283]], "species": ["W", "W", "W", "W", "C", "C", "C", "C", "W", "W", "W", "W", "C", "C", "C", "C", "W", "W", "W", "W", "P", "P", "P", "In", "P", "In", "P", "Ga", "Ga", "Ga", "In", "In", "In", "P", "P", "P", "Ga", "P", "Ga", "P", "Ga", "P", "P", "In", "P", "In", "P", "In", "Ga", "P", "Ga", "P", "Ga", "P", "P", "In", "P", "In", "P", "In", "Ga", "P", "Ga", "P", "Ga", "P", "P", "In", "P", "In", "P", "In", "Ga", "P", "Ga", "P", "Ga", "P", "P", "P", "P", "In", "In", "In", "Ga", "Ga", "Ga", "P", "P", "P", "P", "In", "P", "In", "P", "In", "Ga", "Ga", "Ga", "P", "P", "P", "P", "P", "W", "W", "W", "W", "C", "C", "C", "C", "W", "W", "W", "W", "C", "C", "C", "C", "W", "W", "W", "W", "C", "C", "C", "C", "W", "W", "W", "W", "C", "C", "C", "C", "W", "W", "W", "W", "C", "C", "C", "C", "W", "W", "W", "W", "C", "C", "C", "C", "W", "W", "W", "W", "C", "C", "C", "C"], "cartesian_positions_angstrom": [[-5.149, 0.993, -14.924], [-11.144, 0.982, -14.902], [-8.145, 0.987, -14.926], [-2.156, 0.972, -14.884], [-5.168, 4.543, -14.498], [-11.137, 4.546, -14.457], [-2.159, 4.53, -14.4], [-8.146, 4.555, -14.432], [-6.644, 3.165, -13.665], [-3.697, 3.133, -13.626], [-0.66, 3.134, -13.592], [-9.631, 3.16, -13.568], [-6.617, 1.005, -13.405], [-9.627, 0.964, -13.345], [-0.682, 0.944, -13.331], [-3.66, 0.984, -13.311], [-5.08, 5.373, -12.55], [-11.196, 5.463, -12.504], [-8.046, 5.513, -12.451], [-2.165, 5.39, -12.378], [-2.203, 3.095, -11.729], [-11.216, 3.241, -11.676], [-8.073, 3.196, -11.619], [-5.473, 2.76, -10.983], [-6.176, 0.224, -10.492], [-10.055, 1.342, -10.363], [-2.195, 1.518, -10.179], [-0.356, 5.531, -10.183], [-3.786, 5.36, -10.137], [-8.256, 5.063, -9.861], [-5.894, 2.796, -8.14], [-10.101, 2.773, -8.025], [-1.972, 2.86, -7.96], [-0.026, 4.462, -8.058], [-3.936, 4.439, -7.968], [-8.031, 4.187, -7.78], [-8.004, 0.0, -6.003], [-10.005, 1.308, -6.003], [-4.002, 0.0, -6.003], [-6.003, 1.308, -6.003], [0.0, 0.0, -6.003], [-2.001, 1.308, -6.003], [-8.004, 4.406, -4.002], [-10.005, 2.857, -4.002], [-4.002, 4.406, -4.002], [-6.003, 2.857, -4.002], [0.0, 4.406, -4.002], [-2.001, 2.857, -4.002], [-8.004, 0.0, -2.001], [-10.005, 1.308, -2.001], [-4.002, 0.0, -2.001], [-6.003, 1.308, -2.001], [0.0, 0.0, -2.001], [-2.001, 1.308, -2.001], [-8.004, 4.406, 0.0], [-10.005, 2.857, 0.0], [-4.002, 4.406, 0.0], [-6.003, 2.857, 0.0], [0.0, 4.406, 0.0], [-2.001, 2.857, 0.0], [-8.004, 0.0, 2.001], [-10.005, 1.308, 2.001], [-4.002, 0.0, 2.001], [-6.003, 1.308, 2.001], [0.0, 0.0, 2.001], [-2.001, 1.308, 2.001], [-8.004, 4.406, 4.002], [-10.005, 2.857, 4.002], [-4.002, 4.406, 4.002], [-6.003, 2.857, 4.002], [0.0, 4.406, 4.002], [-2.001, 2.857, 4.002], [-8.004, 0.0, 6.003], [-10.005, 1.308, 6.003], [-4.002, 0.0, 6.003], [-6.003, 1.308, 6.003], [0.0, 0.0, 6.003], [-2.001, 1.308, 6.003], [-12.008, 4.382, 7.964], [-7.995, 4.401, 7.989], [-4.013, 4.401, 7.987], [-2.01, 2.846, 8.026], [-9.999, 2.848, 8.026], [-6.004, 2.845, 8.027], [-7.975, 5.707, 9.992], [-0.004, 5.628, 9.989], [-4.034, 5.702, 9.992], [-2.007, 1.223, 9.993], [-10.006, 1.218, 9.988], [-6.004, 1.348, 10.076], [0.002, 4.214, 11.876], [-2.154, 2.855, 11.881], [-8.037, 4.548, 12.028], [-9.859, 2.832, 11.886], [-3.971, 4.572, 12.041], [-5.993, 3.074, 11.973], [-9.086, 4.684, 14.518], [-11.986, 4.843, 14.211], [-2.881, 4.657, 14.587], [-5.983, 2.271, 14.517], [-2.888, 2.236, 14.458], [-9.075, 2.244, 14.46], [-11.984, 2.372, 14.71], [-5.988, 4.68, 15.082], [-10.497, 0.77, 15.75], [-1.465, 0.774, 15.753], [-4.465, 0.867, 15.765], [-7.498, 0.864, 15.759], [-4.51, 4.471, 16.276], [-7.453, 4.47, 16.282], [-1.491, 4.432, 16.373], [-10.475, 4.434, 16.372], [-2.989, 3.08, 16.966], [-8.976, 3.084, 16.956], [-5.981, 3.051, 16.995], [-11.985, 3.093, 17.013], [-2.988, 0.935, 17.382], [-11.986, 0.925, 17.398], [-8.976, 0.936, 17.376], [-5.981, 0.941, 17.412], [-1.488, 5.241, 18.266], [-10.479, 5.244, 18.262], [-4.484, 5.246, 18.253], [-7.477, 5.247, 18.25], [-4.482, 3.098, 18.642], [-7.479, 3.098, 18.635], [-1.497, 3.082, 18.658], [-10.469, 3.083, 18.656], [-5.981, 1.703, 19.464], [-2.985, 1.699, 19.464], [-11.986, 1.697, 19.473], [-8.979, 1.701, 19.456], [-8.978, 5.26, 19.88], [-5.98, 5.263, 19.876], [-2.988, 5.258, 19.889], [-11.987, 5.247, 19.897], [-4.482, 3.857, 20.703], [-1.483, 3.849, 20.713], [-10.484, 3.851, 20.706], [-7.481, 3.858, 20.694], [-7.483, 1.716, 21.103], [-4.478, 1.714, 21.114], [-1.483, 1.71, 21.121], [-10.485, 1.711, 21.113], [-2.979, 0.311, 21.941], [-11.987, 0.308, 21.94], [-8.986, 0.317, 21.926], [-5.979, 0.321, 21.916], [-5.983, 3.879, 22.33], [-2.98, 3.868, 22.364], [-11.985, 3.867, 22.357], [-8.986, 3.874, 22.341], [-1.478, 2.455, 23.184], [-10.49, 2.457, 23.184], [-7.488, 2.472, 23.154], [-4.483, 2.464, 23.172], [-4.472, 0.34, 23.573], [-1.487, 0.33, 23.582], [-10.482, 0.337, 23.574], [-7.489, 0.347, 23.55]]}}], "notes_on_the_results": {"notes": ["in cell 2 the two interfaces together are rich in the semiconductor's anions, as the search could choose among a face's endings and add atoms; a real contact with fewer to draw on could have another barrier", "the search could add or remove atoms at the chemical potentials given, as if from a reservoir, and the interface energy includes what that gained; had the two crystals been their only source, with pure elements left over or the alloy's proportions shifted, the same cells would give 2.57 J/m², or less if those elements reacted in turn"]}, "run_times": ["structure search with the learned potential PET-MAD, 8 runs (104 to 232 atoms): 597 to 1,087 s each on 16 vCPUs (AMD EPYC).", "r²SCAN relaxation in our DFT code, 3 runs (155 to 181 atoms): 198 to 465 s each on 16 vCPUs (AMD EPYC, Intel Xeon).", "r²SCAN single point in our DFT code (181 atoms): 1,199 s on 16 vCPUs (AMD EPYC).", "r²SCAN single point in our DFT code, 2 runs (155 to 160 atoms): 404 to 415 s each on 16 vCPUs (Intel Xeon)."]}